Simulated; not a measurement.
{"formula": "Ba2Ag3ZnIn4", "space_group": "P-4m2", "property": "relaxed structure and formation energy", "method": {"name": "r²SCAN", "program": "dft", "known_error": "On alloys and other crystals with few anions or none in our tests, it missed measured formation enthalpies by 0.05 eV per atom and volumes by 1.5% on average. Its competing phases and elements may have used any of our builds. Put on one zero, their energies agreed within 0.13 meV per atom in nine of ten, but about one magnetic run in fifty ended in another state."}, "notes": ["A learned potential took the relaxation's first steps, and DFT finished it. No distortion of lower symmetry was looked for, except any that an order of spins or orbitals brings, so the crystal may be unstable against one.", "The hull is built from a list of measured and predicted phases of these elements, in the same method. Most of those were relaxed by a learned potential and then loosely by DFT, which in a few left the potential's cell as it was.", "In our tests the cohesive energies of 22 transition metals missed by 0.4 eV per atom on average, and a compound carries its elements' errors in proportion.", "The states at the Fermi level are averaged over about 0.1 eV.", "A label such as Ag1 counts that element's sites, in the structure's order.", "The formation energy is relative to bcc Ba, fcc Ag, hcp Zn and tetragonal In.", "Our list of phases has no other structure of this formula, so none was compared."], "values": {"formation_energy_eV_per_atom": -0.362, "energy_above_hull_meV_per_atom": 46, "cohesive_energy_eV_per_atom": 2.74, "band_gap_eV": 0.0, "states_at_fermi_level_per_eV_per_atom": 0.57, "unenhanced_sommerfeld_coefficient_mJ_per_K2_per_mol_of_atoms": 1.34, "density_g_per_cm3": 6.99, "volume_Å3_per_atom": 26.67, "magnetic_order": "none", "dimensions_of_bonding": 3, "is_polar": false, "nearest_neighbours_Å": {"Ag–In": 2.78, "Zn–In": 2.78, "Ba–Ag": 3.68}, "neighbours": {"Ba": "6 Ag (4 at 3.68 and 2 at 3.70 Å), 8 In (4 at 3.68 and 4 at 3.82 Å) and 2 Zn at 3.70 Å", "Ag1": "4 In at 2.78 Å, 4 Zn at 3.40 Å and 4 Ba at 3.70 Å", "Ag2": "5 In (1 at 2.83 and 4 at 2.86 Å) and 4 Ba at 3.68 Å", "Zn": "4 In at 2.78 Å, 4 Ag at 3.40 Å and 4 Ba at 3.70 Å [distorted cuboctahedron]", "In1 and In2": "4 Ag at 2.86 Å, 4 In at 3.40 Å and 4 Ba at 3.82 Å [distorted cuboctahedron]", "In3": "3 Ag (2 at 2.78 and 1 at 2.83 Å), 2 Zn at 2.78 Å and 4 Ba at 3.68 Å"}, "lowest_mixture_of_other_formulas": [{"formula": "BaIn2", "space_group": "Imma", "share_of_atoms": 0.531, "formation_energy_eV_per_atom": -0.655, "structure_is_from": "the Materials Project"}, {"formula": "Ag", "share_of_atoms": 0.285}, {"formula": "BaZn13", "space_group": "Fm-3c", "share_of_atoms": 0.108, "formation_energy_eV_per_atom": -0.216, "structure_is_from": "the Materials Project"}, {"formula": "BaAgIn3", "space_group": "I4mm", "share_of_atoms": 0.077, "formation_energy_eV_per_atom": -0.47, "structure_is_from": "OQMD"}], "energy_above_that_mixture_meV_per_atom": 46}, "structure": {"cell": {"a": 4.805, "c": 11.55}, "sites": [["Ba", "2g", 0, 0.5, 0.2433], ["Ag", "1a", 0, 0, 0], ["Ag", "2g", 0, 0.5, 0.6346], ["Zn", "1b", 0.5, 0.5, 0], ["In", "1c", 0.5, 0.5, 0.5], ["In", "1d", 0, 0, 0.5], ["In", "2g", 0, 0.5, 0.8794]], "relaxed_in": "r²SCAN", "before_relaxation": {"source": "a calculated one from the Alexandria database", "space_group": "P-4m2", "cell": {"a": 4.838, "c": 11.702}, "sites": [["Ba", "2g", 0, 0.5, 0.2434], ["Ag", "1a", 0, 0, 0], ["Ag", "2g", 0, 0.5, 0.6356], ["Zn", "1b", 0.5, 0.5, 0], ["In", "1c", 0.5, 0.5, 0.5], ["In", "1d", 0, 0, 0.5], ["In", "2g", 0, 0.5, 0.8773]]}}, "notes_on_the_results": {"notes": ["No lower state came from starting with parallel spins."]}, "run_times": {"relaxation_and_ground_state": ["The learned potential PET-MAD, first guess at the structure, which DFT may not use (10 atoms): 16 s on 4 vCPUs (AMD EPYC).", "r²SCAN single point, 5 runs (10 atoms): from 14 s (128 k-points, light settings) to 25 s (300 k-points) on 4 vCPUs (AMD EPYC), summing to 1.7 min.", "r²SCAN relaxation (10 atoms, 144 k-points, 5 steps): 14 s on 16 vCPUs (AMD EPYC).", "r²SCAN single point with band energies (10 atoms, 192 k-points, bands at 104 k-points): 18 s on 16 vCPUs (AMD EPYC).", "Together these used 16 vCPU-minutes."]}}